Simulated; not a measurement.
{"formula": "Sc2WO6", "space_group": "P4_2/mnm", "property": "point defect", "of": {"defect": "O vacancy", "site": ["O", "4f", 0.2875, 0.2875, 0]}, "method": {"name": "DD-RSH-CAM supercell at one k-point, with the atoms held where r²SCAN left them after a search in PBEsol, and corrected for its size", "program": "VASP 6.6.1, with our DFT code for the band gap and the permittivities, and pydefect 0.10.1 for the correction", "known_error": "Seven anion vacancies' levels were 0.2 eV from measured ones on average."}, "notes": ["The remaining notes are on the crystal's structure and ground state.", "The gap in r²SCAN is typically 20 to 30% too narrow, by our tests.", "With spin–orbit coupling a gap in r²SCAN is usually too narrow, so it needn't be nearer the real one than the gap without."], "caution": "Some of these results are doubtful; see the notes after them.", "values": {"host_band_gap_eV": 4.87, "stable_charges": [2, 1, 0], "further_charges_may_be_stable": true, "transition_levels": [{"charges": "+2/+1", "above_valence_band_eV": 3.65, "below_conduction_band_eV": 1.22}, {"charges": "+1/0", "above_valence_band_eV": null, "below_conduction_band_eV": null}]}, "structure": {"cell": {"a": 4.755, "c": 9.333}, "sites": [["Sc", "4e", 0, 0, 0.3336], ["W", "2a", 0, 0, 0], ["O", "4f", 0.2875, 0.2875, 0], ["O", "8j", 0.3102, 0.3102, 0.347]], "relaxed_in": "r²SCAN", "starting_structure": "a calculated one from the Alexandria database"}, "ground_state": {"method": "r²SCAN", "program": "our DFT code", "energy_above_hull_meV_per_atom": 9, "magnetic_order": "none"}, "notes_on_the_results": {"notes": ["Charges from +2 to 0 were calculated, in a supercell of 72 atoms whose images lie 9.5 Å apart. There, at one mean-value k-point, away from Γ, VASP relaxed six defect structures with PBEsol, and then, with r²SCAN, the best at each charge that the defect held. A relaxation stops, often at its first step in the second functional, once it is predicted to gain under 4 meV more in the first or 8 meV in the second, and that gain is counted. One that runs out of steps may have up to 50 meV left. The size correction (after Kumagai and Oba) uses a static permittivity of 34. Of two sites it is on the one that is lowest at a charge of +2, by 0.29 eV in PBEsol. Its other charges were started only there, and on another site its levels may differ.", "VASP then ran DD-RSH-CAM on two of the defect's structures and on the perfect cell, with the atoms held. Those are the states that were stable in r²SCAN or might become so, and the hybrid hasn't tested any other charge. The valence-band top is the perfect cell's highest level, moved by r²SCAN's step from its k-point to the true top, and the gap of 4.9 eV is DD-RSH-CAM's by our DFT code. These values leave out spin–orbit coupling, which narrows the ground state's gap by 0.10 eV. DD-RSH-CAM's share of exact exchange falls from 100% at short range to 20% at long range, which is the inverse of the crystal's electronic permittivity, and is half way between at 0.3 Å. Where a band edge is made of d levels whose shell isn't full, DD-RSH-CAM's gap can be far too wide: by 1 to 3 eV in the monoxides from MnO to NiO (Liu et al., 2020, J. Phys.: Condens. Matter 32, 015502). In our tests it is 0.7 eV too wide in TiO₂, whose shell is empty, and in LiCoO₂, whose cobalt has no moment, it is 6.5 eV where HSE06 gives 4.2.", "As the Fermi level rises through the gap, the defect's charge goes from +2 to +1, then 0. (+2/+1) lies 3.65 eV above the valence-band top and 1.22 eV below the conduction-band bottom. (+1/0) isn't settled: at a charge of 0, a further electron may well be held like the one before it, but this method can't show by how much. It isn't known whether the defect can turn negative.", "Counting from the valence-band top, the study from r²SCAN's energies, in HSE06's gap of 3.9 eV, has (+2/+1) at 3.03 eV; (+1/0) not settled. That puts (+2/+1) 0.90 eV below HSE06's conduction-band bottom. That study's energy at a charge of +1 isn't plain r²SCAN's, whose self-interaction tends to spread a carrier. The trapped electron's energy is taken from its orbital, as calculated in the same structure without that carrier.", "At a charge of +2, its nearest W (at first 1.93 Å away) moves about 0.35 Å outwards, and its 2 nearest Sc (at first 2.11 Å away) move about 0.25 Å outwards. At a charge of +1, with one unpaired electron and 80% of the atoms' spin on one W, its nearest W (at first 1.93 Å away) moves about 0.3 Å outwards, and its 2 nearest Sc (at first 2.11 Å away) move about 0.25 Å outwards.", "With self-interaction taken out, the study in r²SCAN traps an electron 0.90 eV from the conduction-band bottom, at a charge of +1. Methods can differ by half an eV or more on such a carrier, even on one structure.", "The remaining notes are on the crystal's structure and ground state.", "The crystal lies 9 meV per atom above another structure of this formula, one built by analogy with a form of Sc₂TeO₆, in space group P321."]}, "run_times": {"this_property": ["Our DFT code, r²SCAN DFPT permittivity and Born charges with their ground state (18 atoms, 64 k-points, further k-points of its own for the field's response): 13 s on 16 vCPUs (AMD EPYC).", "Our DFT code, RPA@r²SCAN dielectric matrix at one q-point with its ground state (18 atoms, 4 k-points, 880 empty bands, 150 eV screening cutoff): 21 s on 16 vCPUs (AMD EPYC).", "Our DFT code, DD-RSH-CAM single point (18 atoms, 75 k-points): 41 s on 16 vCPUs (AMD EPYC).", "Our DFT code, DD-RSH-CAM's screened stand-in single point with band energies (18 atoms, 75 k-points, bands at 3 k-points): 92 s on 16 vCPUs (AMD EPYC).", "Our DFT code, r²SCAN single point (18 atoms, 75 k-points): 6 s on 4 vCPUs (AMD EPYC).", "Our DFT code, HSE06 single point with band energies (18 atoms, 75 k-points, bands at 3 k-points): 92 s on 16 vCPUs (AMD EPYC).", "Our DFT code, r²SCAN single point with band energies (18 atoms, 108 k-points, bands at 4 k-points): 9 s on 4 vCPUs (AMD EPYC).", "Our DFT code, r²SCAN DFPT Γ-point phonons, permittivity and Born charges with their ground state (18 atoms, 64 k-points, further k-points of its own for the field's response): 36 s on 16 vCPUs (AMD EPYC).", "pydefect, finite-size charge corrections, 11 runs: 2 to 4 s each on 4 vCPUs, summing to 27 s.", "Its runs, timed or not, include those on the perfect crystal, and the semilocal search for the defect's structures."]}}